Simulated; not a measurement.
{"formula": "Cs8Au5H", "space_group": "I-4", "property": "electric field gradients and quadrupole couplings", "method": {"name": "r²SCAN", "program": "dft", "known_error": "In our tests on 74 crystals, 83 quadrupole couplings of various elements lay typically 10% from the measured ones, and within 25% four times in five, though small ones can be far off."}, "notes": ["Spin–orbit coupling is left out, which can move the gradients at and beside Au. In our tests it moved some heavy elements' by next to nothing, and Bi's in Bi₂Se₃ by over half.", "Our tests had no ²H."], "caution": "Some of these results are doubtful; see the notes after them.", "values": {"sites": null}, "structure": {"cell": {"a": 10.643, "c": 10.83}, "sites": [["Cs", "8g", 0.066, 0.1929, 0.2972], ["Cs", "8g", 0.0765, 0.3239, 0.9441], ["Au", "2a", 0, 0, 0], ["Au", "8g", 0.1247, 0.2509, 0.6213], ["H", "2c", 0, 0.5, 0.25]], "relaxed_in": "r²SCAN", "starting_structure": "a calculated one from the Alexandria database"}, "ground_state": {"method": "r²SCAN", "program": "dft", "energy_above_hull_meV_per_atom": 35, "magnetic_order": "none"}, "notes_on_the_results": {"notes": ["The gradients are for atoms at rest. Vzz is the tensor's principal value of largest size, in 10²¹ V/m², and η its asymmetry. C_Q is the size of eQVzz/h, for ¹⁹⁷Au, which has spin 3/2 and Q = +547 mb (Stone, IAEA, INDC(NDS)-0833, 2021). A site's number counts its element's sites in the structure's order. None is given as a value, since a gradient at Au didn't settle.", "The gradient at Au1 didn't settle, since its Vzz of about −0.38 changes by 0.16 on a coarser mesh of k-points.", "At Au2, Vzz = +4.00 at 32° to its shortest bond (to Cs) and η = 0.72, so ¹⁹⁷Au has C_Q = 52.9 MHz and its NQR line at 28.7 MHz.", "By Löwdin's projections, Au2's d orbitals hold 9.81 electrons, and dxy + dx²−y² − (dxz + dyz)/2 − dz² is +0.01, with z along the axis of Vzz. These counts move charge from anions to cations, so they compare only between sites with like neighbours, and to about 0.03 electron. A positive imbalance makes Vzz more positive, but uneven p orbitals, which aren't counted, often outweigh it.", "Vzz at other sites: Cs1 +2.52, Cs2 −3.21 (with η = 0.91, so of unsure sign), H −0.03.", "At another element's site that isn't called unsure, a coarser mesh of k-points may change the gradient by up to a quarter, or by 0.04 × 10²¹ V/m² where it is small.", "The remaining notes are on the crystal's structure and ground state.", "The ground state's Fermi level lies about 0.2 eV above a gap of about 2.5 eV, with 2 electrons between them for every 14 atoms."]}, "run_times": {"this_property": ["r²SCAN single point with electric field gradients, 2 runs (14 atoms, 800 eV cutoff): 44 s (192 k-points) and 5.5 min (288 k-points) on 16 vCPUs.", "r²SCAN single point (14 atoms, 192 k-points): 35 s on 16 vCPUs (AMD EPYC).", "Together these used 1.8 vCPU-hours."]}}